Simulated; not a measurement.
{"reaction": "[TeF(OH)₃(H₂O)] + HF ⇌ [TeF₂(OH)₂(H₂O)] + H₂O", "what": "Exchange of hydroxide, oxide or water for HF, to give Te(IV) with 2 × fluoride, at a net charge of 0", "ligand": {"name": "fluoride", "as_a_neutral_molecule": "HF", "SMILES_without_its_movable_protons,_and_with_its_donors_numbered": "[F-:1]"}, "about": "An equilibrium in water at 25 °C and infinite dilution, of the sort that decides what wet etches, cleans and polishes dissolve and keep in solution. A complex here has one central atom, and is given in its lowest form found, with whatever number of bound waters that has. Ions and ligands are crossed to fill series, so many of these species would really precipitate, polymerise or react further, or form too slowly to be seen, and none of that is considered.", "series": ["Exchange of hydroxide, oxide or water for HF, to give M(IV) with 2 × fluoride, at a net charge of 0", "Exchange of hydroxide, oxide or water for L, with a charge of 0, to give Te(IV) with 2 × L, at a net charge of 0", "Exchange of hydroxide, oxide or water for HF, to give Te(IV) with n × fluoride, at a net charge of 0", "Exchange of hydroxide, oxide or water for HF, to give Te(IV) with 2 × fluoride, at a net charge of q"], "method": {"solvent": "There are two models of the water, both inside a continuum. The fuller one gives each solute 12 explicit outer waters, beyond any that are bound to its centre. The other has no outer waters. The continuum has no hydrogen bonds, and hydrates small or highly charged ions too weakly, so without outer waters a reaction that neutralises charge is often too favourable by many powers of ten.", "structures": "The learned potential OrbMol-v2, with a cheap continuum and corrections from DFT, searched the number of bound waters, the donors, the protons' places, the shape and the conformation. The lowest forms were then relaxed in B3LYP-D4 by PySCF, in C-PCM water with SMD's radii, with def2-SVP on H to F, def2-TZVP on heavier atoms (less the main groups' f functions), and diffuse functions on N, chalcogens and halogens. They were ranked by their free energy in ωB97M-V, the main method, less 8 kJ/mol for each bound water, which is our estimate of its gain from outer waters. The lowest was given outer waters, as were any close second and any likely form with one or two more bound waters, which may last only among outer ones. The lowest of those was then taken, by that method and the potential's vibrations, or by DFT's own where those were in doubt. It's used in every method. The model with no outer waters uses the form from which that cluster was begun, which needn't be its own lowest. Except under its clusters, a species is described below as it is with no outer waters.", "outer_waters": "The learned potential searched about 250 arrangements of the outer waters on that form, and B3LYP-D4 relaxed the whole of the likeliest cluster in which the solute keeps its protons and ligands. Its vibrations are from one-sided differences of DFT's forces, less the potential's estimate of their anharmonic error. A solute X has the chemical potential of X(H₂O)₁₂, less that of (H₂O)₁₂ at a twelfth of the liquid's concentration. One minimum so stands for the liquid's many arrangements. Bound waters may come off as it relaxes, which leaves more than 12 outer ones, and those further ones are subtracted at water's own chemical potential. The solute's conformation isn't searched again among the waters, so it may keep an inner hydrogen bond that they would really open. A free ligand, or an ion with only water's ligands, usually has the mean of two or three independent searches. Any CCSD(T) value with outer waters is ωB97M-V's, plus what CCSD(T) changes in the reaction without them, in which each proton is for this counted as H₃O⁺ less H₂O. There is none if a species has another form among the waters.", "free_energies": "All methods share the terms for nuclear motion: a rigid rotor with B3LYP-D4's unscaled harmonic vibrations, from differences of its forces, with Grimme's free-rotor entropy for modes under about 100 cm⁻¹. Small imaginary wavenumbers, which waters' nearly free turns often give, count as real. The terms include the spin's multiplicity and the symmetry number, which for a complex and its clusters is that of its donors on the nearest ideal polyhedron, halved if it's chiral and its ligand isn't. A linear complex has the whole molecule's, if that is larger. Other forms, conformers and orbital degeneracy aren't counted. Solutes are at 1 mol/L, and water is the pure liquid.", "energies": "Final energies are single points by PySCF, in the def2-TZVPD basis with density fitting, in SMD's continuum of water at 25 °C, with SMD18's radii for Br and I and at least 2 Å for each metal. Elements past Kr have def2's scalar-relativistic core potentials, and there is no other relativity, no spin–orbit coupling and no counterpoise correction. The second continuum is C-PCM, with 1.2 times the van der Waals radii (1.32 Å for H, and at least 2.4 Å for metals) and no surface tensions. The values in a vacuum are on the same structures. There most ions with two or more negative charges don't bind their last electrons, which only the basis holds in. CCSD(T) is a composite estimate of its basis limit in a vacuum, with ωB97M-V's solvation energy added: Hartree–Fock in quadruple zeta, MP2's correlation extrapolated from triple and quadruple zeta (both by PySCF), and Psi4's DLPNO-CCSD(T) less its local MP2 in triple zeta, with its normal cut-offs, but for a tight one on pairs and looser ones on triples. The bases are jun-cc-pV(n+d)Z for H, B to F and Al to Cl, cc-pwCVnZ for the d block, and aug-cc-pwCVnZ less its highest diffuse shell for the heavier p block, with core potentials from Cu on. The d block's outer cores and the heavier p block's d shells are correlated, and other cores are frozen. On 14 small reactions of ours, the local approximation was 0.014 eV (0.6% of their mean size) from canonical CCSD(T) on average, and at most 0.04 eV (3%), and bound every complex a little too weakly.", "water": "With outer waters, a water molecule's chemical potential is the step from (H₂O)₁₂ to (H₂O)₁₃, by the means of about 16 searches of each. Without them, it's that of one molecule in the continuum, at 55.34 mol/L.", "properties": "Charges, spins and Wiberg's bond orders are of ωB97M-V's orbitals in SMD, in intrinsic atomic orbitals that are built on the free atoms' Hartree–Fock orbitals. The frontier levels are that calculation's too, where the lowest empty one is often a diffuse state, and the dipole is about the centre of mass.", "tests": "Of 464 species that were searched again with twice the starts, 13 came out over 14 kJ/mol lower with outer waters, which is 2.5 powers of ten in a constant, and 13 as much higher. The largest fall was 25 kJ/mol. Of 925 searches of outer waters on ions that had several, 1 ended over 25 kJ/mol above their middle one, or the lower of two. Such a stray is left out, but wouldn't be noticed in a complex with a ligand, which nearly always has only one. In 189 reactions with no outer waters, ωB97M-V/def2-QZVPPD was 2.9 kJ/mol from the main method on average (4.2% of their free energies' mean size). In 189 reactions with no outer waters, ωB97M-V by Psi4 was 0.9 kJ/mol from the main method on average (1.3% of their free energies' mean size).", "runs": "The runs below include those on rival forms, whose warnings needn't apply to the forms that are used."}, "results": [{"model": "with 12 outer waters", "equation": "[TeF(OH)₃(H₂O)] + HF ⇌ [TeF₂(OH)₂(H₂O)] + H₂O", "known_error": "We found too few measured constants of this sort to check it. As a rough guide, this is the check of our binding constants. Against 553 binding constants that were measured, or follow from measured constants, ωB97M-V's values with 12 outer waters were 2.5 powers of ten off on average (50% of their mean size), with a mean error of +1.8.", "scatter": "Independent searches of one solute's outer waters scatter by about 6 kJ/mol, which here is a standard deviation of about 1.5 in the value.", "log₁₀ K of exchange": {"ωB97M-V": 4.1, "PBE0-D3(BJ)": 3.8, "r²SCAN-D4": 2.5}, "agreement": "The 3 methods agree in sign, and span 1.6, or 39% of ωB97M-V's value. They share the structures and the model of the water, whose errors aren't in that spread."}, {"model": "with no outer waters", "equation": "[TeF(OH)₃(H₂O)] + HF ⇌ [TeF₂(OH)₂] + 2 H₂O", "known_error": "We found too few measured constants of this sort to check it. As a rough guide, this is the check of our binding constants. Against 553 binding constants that were measured, or follow from measured constants, ωB97M-V's values with no outer waters were 9.3 powers of ten off on average (185% of their mean size), with a mean error of +9.3.", "log₁₀ K of exchange": {"ωB97M-V": 8.3, "PBE0-D3(BJ)": 7.8, "r²SCAN-D4": 8.1, "LC-ωPBE-D3(BJ)": 9.0, "CCSD(T)": 8.2}, "agreement": "The 5 methods agree in sign, and span 1.2, or 14% of ωB97M-V's value. They share the structures and the model of the water, whose errors aren't in that spread.", "in_another_continuum": {"ωB97M-V in C-PCM": 6.1}}], "free_energy's_parts_kJ_per_mol": {"ωB97M-V energy in a vacuum": -50.9, "ωB97M-V SMD solvation": 13.5, "B3LYP-D4 nuclear motion, with spin and symmetry": -9.9, "total with no outer waters": -47.3, "ωB97M-V change to the model with outer waters": 23.9, "total with 12 outer waters": -23.5}, "species": [{"species": "[TeF(OH)₃(H₂O)]", "spin": "singlet", "coordination_number": 5, "shape": "distorted square pyramidal", "opposite_each_other": ["F and OH", "H₂O and OH"], "bonds_to_the_centre": [{"donor": "F", "B3LYP-D4_lengths_Å": [2.085], "ωB97M-V_bond_orders": [0.39]}, {"donor": "OH", "B3LYP-D4_lengths_Å": [1.967, 1.971, 2.044], "ωB97M-V_bond_orders": [0.74, 0.73, 0.62]}, {"donor": "H₂O", "B3LYP-D4_lengths_Å": [2.75], "ωB97M-V_bond_orders": [0.09]}], "ωB97M-V_charges_e": {"Te": 2.15, "F": -0.72, "H₂O": 0.06, "OH, on average": -0.5}, "most_positive_proton": {"on": "O", "ωB97M-V_charge_e": 0.421, "B3LYP-D4_bond_length_Å": 0.971}, "ωB97M-V_levels_eV": {"highest filled": -10.385, "lowest empty": 0.528}, "ωB97M-V_dipole_D": 11.74, "ωB97M-V_SMD_solvation_energy_kJ_per_mol": -141.4, "CCSD_T1_diagnostic": 0.0157, "B3LYP-D4_zero_point_energy_kJ_per_mol": 168.5, "symmetry_number": 0.5, "searched": {"relaxations by the learned potential": 132, "constitutions ranked by DFT": 9, "forms that DFT began to relax": 6}, "other_forms": [{"form": "[TeF(OH)₃]", "spin": "singlet", "shape": "seesaw", "donors": {"F": 1, "OH": 3}, "free_energy_above_it_with_no_outer_waters_kJ_per_mol": {"ωB97M-V": -12.9, "PBE0-D3(BJ)": -12.3, "r²SCAN-D4": -10.0, "LC-ωPBE-D3(BJ)": -15.5}}, {"form": "[TeF(OH)₃(H₂O)₂]", "spin": "singlet", "shape": "octahedral", "donors": {"F": 1, "H₂O": 2, "OH": 3}, "free_energy_above_it_with_no_outer_waters_kJ_per_mol": {"ωB97M-V": 15.3, "PBE0-D3(BJ)": 15.3, "r²SCAN-D4": 14.2, "LC-ωPBE-D3(BJ)": 17.3}}], "forms_compared_with_outer_waters": {"about": "Each is from its own search, and as DFT left it. Their free energies are by ωB97M-V and the learned potential's vibrations, and are unsure by about 10 kJ/mol. ", "forms": [{"form": "[TeF(OH)₃(H₂O)]", "spin": "singlet", "shape": "square pyramidal", "donors": {"F": 1, "H₂O": 1, "OH": 3}, "free_energy_kJ_per_mol": 0}, {"form": "[TeF(OH)₃(H₂O)₂]", "spin": "singlet", "shape": "octahedral", "donors": {"F": 1, "H₂O": 2, "OH": 3}, "free_energy_kJ_per_mol": 21}]}, "its_clusters_with_outer_waters": [{"hydrogen_bonds_given_to_the_outer_waters": 5, "hydrogen_bonds_taken_from_them": 6, "ωB97M-V_charge_on_them_e": 0.0, "B3LYP-D4_bonds_to_the_centre_Å": {"F": [2.141], "OH": [1.963, 1.969, 2.047], "H₂O": [2.668]}, "ωB97M-V_chemical_potential_less_that_with_no_outer_waters_kJ_per_mol": 15.3}]}, {"species": "HF", "spin": "singlet", "most_positive_proton": {"on": "F", "ωB97M-V_charge_e": 0.511, "B3LYP-D4_bond_length_Å": 0.936}, "ωB97M-V_most_negative_donor's_charge_e": -0.51, "ωB97M-V_levels_eV": {"highest filled": -14.327, "lowest empty": 2.126}, "ωB97M-V_dipole_D": 2.17, "ωB97M-V_SMD_solvation_energy_kJ_per_mol": -17.9, "CCSD_T1_diagnostic": 0.01, "B3LYP-D4_zero_point_energy_kJ_per_mol": 23.4, "symmetry_number": 1, "searched": {"relaxations by the learned potential": 88, "constitutions ranked by DFT": 1, "forms that DFT began to relax": 1}, "its_clusters_with_outer_waters": [{"hydrogen_bonds_given_to_the_outer_waters": 1, "hydrogen_bonds_taken_from_them": 2, "ωB97M-V_charge_on_them_e": 0.17, "ωB97M-V_chemical_potential_less_that_with_no_outer_waters_kJ_per_mol": -12.1}, {"hydrogen_bonds_given_to_the_outer_waters": 1, "hydrogen_bonds_taken_from_them": 1, "ωB97M-V_charge_on_them_e": 0.16, "ωB97M-V_chemical_potential_less_that_with_no_outer_waters_kJ_per_mol": -9.1}, {"hydrogen_bonds_given_to_the_outer_waters": 1, "hydrogen_bonds_taken_from_them": 2, "ωB97M-V_charge_on_them_e": 0.17, "ωB97M-V_chemical_potential_less_that_with_no_outer_waters_kJ_per_mol": -8.6}]}, {"species": "[TeF₂(OH)₂]", "spin": "singlet", "coordination_number": 4, "shape": "seesaw", "opposite_each_other": ["F and F"], "bonds_to_the_centre": [{"donor": "F", "B3LYP-D4_lengths_Å": [2.007, 2.041], "ωB97M-V_bond_orders": [0.47, 0.45]}, {"donor": "OH", "B3LYP-D4_lengths_Å": [1.951, 1.951], "ωB97M-V_bond_orders": [0.78, 0.78]}], "ωB97M-V_charges_e": {"Te": 2.23, "F, on average": -0.67, "OH, on average": -0.44}, "most_positive_proton": {"on": "O", "ωB97M-V_charge_e": 0.419, "B3LYP-D4_bond_length_Å": 0.977}, "ωB97M-V_levels_eV": {"highest filled": -11.307, "lowest empty": 0.228}, "ωB97M-V_dipole_D": 4.65, "ωB97M-V_SMD_solvation_energy_kJ_per_mol": -84.3, "CCSD_T1_diagnostic": 0.0165, "B3LYP-D4_zero_point_energy_kJ_per_mol": 78.3, "symmetry_number": 2, "searched": {"relaxations by the learned potential": 132, "constitutions ranked by DFT": 10, "forms that DFT began to relax": 6}, "other_forms": [{"form": "[TeF₂(OH)₂(H₂O)]", "spin": "singlet", "shape": "square pyramidal", "donors": {"F": 2, "OH": 2, "H₂O": 1}, "free_energy_above_it_with_no_outer_waters_kJ_per_mol": {"ωB97M-V": 9.9, "PBE0-D3(BJ)": 9.2, "r²SCAN-D4": 7.3, "LC-ωPBE-D3(BJ)": 12.4}}], "B3LYP-D4_harmonic_wavenumbers_cm⁻¹": "133 142 226 238 249 261 317 438 477 589 619 982 1001 3704 3708", "B3LYP-D4_atoms_Å": "Te 0.000 0.000 0.000; F -1.150 -1.123 1.201; F 0.919 1.598 -0.876; O 0.587 0.768 1.694; O -1.658 1.001 -0.237; H -1.492 1.798 -0.777; H 1.187 1.522 1.530", "its_clusters_with_outer_waters": [{"its_form_in_this_cluster": {"form": "[TeF₂(OH)₂(H₂O)]", "spin": "singlet", "shape": "square pyramidal", "donors": {"F": 2, "OH": 2, "H₂O": 1}}, "hydrogen_bonds_given_to_the_outer_waters": 3, "hydrogen_bonds_taken_from_them": 2, "ωB97M-V_charge_on_them_e": 0.15, "B3LYP-D4_bonds_to_the_centre_Å": {"F": [2.04, 2.086], "OH": [1.94, 1.948], "H₂O": [2.702]}, "ωB97M-V_chemical_potential_less_that_with_no_outer_waters_kJ_per_mol": 11.1}], "the_first_cluster's_B3LYP-D4_atoms_Å": "Te 0.000 0.000 0.000; F -1.087 -0.594 1.678; F 0.984 0.951 -1.513; O 1.046 1.050 1.265; O -1.440 1.277 -0.243; H -1.129 2.230 -0.372; H 1.368 1.924 0.899; O -3.924 -1.625 -1.104; H -4.570 -1.660 -1.826; H -4.104 -0.771 -0.632; O -1.391 -1.184 -1.991; H -2.327 -1.353 -1.699; H -1.469 -0.535 -2.708; O -5.419 3.008 -0.492; H -5.069 3.463 -1.273; H -5.123 3.551 0.279; O -1.771 1.256 3.604; H -2.719 1.422 3.374; H -1.461 0.625 2.922; O -1.990 5.037 1.643; H -1.564 4.644 0.849; H -1.541 4.600 2.404; O -4.555 4.268 1.793; H -3.614 4.595 1.731; H -5.069 4.998 2.167; O -4.081 0.723 0.251; H -4.577 1.490 -0.127; H -3.132 0.942 0.107; O -4.377 1.685 2.851; H -4.479 2.633 2.606; H -4.319 1.237 1.975; O 1.793 3.506 0.514; H 2.625 3.661 0.042; H 1.875 3.950 1.404; O -0.713 3.718 3.722; H -1.047 2.779 3.666; H -0.971 4.033 4.602; O -0.689 3.788 -0.493; H -0.722 4.154 -1.390; H 0.267 3.785 -0.228; O 1.774 4.556 2.974; H 0.908 4.207 3.303; H 2.445 4.152 3.545"}], "run_times": ["a search by a learned potential (OrbMol-v2, with a cheap continuum), with single points and forces by B3LYP-D4 in C-PCM water in PySCF, 2 runs (13 to 14 atoms): 142 to 147 s each on 8 vCPUs (AMD EPYC, Intel Xeon).", "relaxation of the likeliest forms by B3LYP-D4 in C-PCM water, in PySCF, 2 runs (13 to 14 atoms): 145 to 229 s each on 8 vCPUs (AMD EPYC).", "a search by a learned potential (OrbMol-v2, with a cheap continuum), with single points by B3LYP-D4 in C-PCM water in PySCF, 2 runs (2 to 3 atoms): 18 to 21 s each on 8 vCPUs (AMD EPYC).", "relaxation of the likeliest forms by B3LYP-D4 in C-PCM water, in PySCF, 2 runs (2 to 3 atoms): 16 to 17 s each on 4 vCPUs (AMD EPYC).", "vibrations by B3LYP-D4 in C-PCM water, in PySCF, 6 runs (2 to 11 atoms): 5 to 277 s each on 4 vCPUs (AMD EPYC, Intel Xeon).", "def2-TZVPD single points in PySCF, in four functionals in SMD water, and in ωB97M-V also in C-PCM and a vacuum, 10 runs (2 to 14 atoms): 9 to 296 s each on 4 vCPUs (AMD EPYC).", "vibrations by B3LYP-D4 in C-PCM water, in PySCF (14 atoms): 131 s on 16 vCPUs (AMD EPYC).", "a search for forms with more bound waters by a learned potential (OrbMol-v2, with a cheap continuum), with single points by B3LYP-D4 in C-PCM water in PySCF, 2 runs (13 to 14 atoms): 35 to 38 s each on 8 vCPUs (AMD EPYC, Intel Xeon).", "a search of outer waters by a learned potential (OrbMol-v2, with a cheap continuum), 10 runs (38 to 50 atoms): 374 to 1,438 s each on 32 vCPUs (AMD EPYC, Intel Xeon).", "relaxation with outer waters by B3LYP-D4 in C-PCM water, in PySCF, 10 runs (38 to 50 atoms): 313 to 917 s each on 16 vCPUs (AMD EPYC, Intel Xeon).", "def2-TZVPD single points in PySCF, in three functionals in SMD water, 7 runs (43 to 50 atoms): 493 to 1,241 s each on 16 vCPUs (AMD EPYC, Intel Xeon).", "vibrations with outer waters by B3LYP-D4 in C-PCM water, in PySCF, 6 runs (38 to 47 atoms): 856 to 1,857 s each on 32 vCPUs (AMD EPYC).", "def2-TZVPD single points in PySCF, in three functionals in SMD water, 3 runs (38 atoms): 551 to 857 s each on 8 vCPUs (AMD EPYC, Intel Xeon)."]}